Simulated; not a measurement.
{"material": "amorphous Al₅₄P₂₄Si₂₂ oxide", "family": "silicate glasses and oxynitrides", "design": {"base": "Al", "second": "Si", "second_percent": 22, "third": "P", "third_percent": 24, "fourth": null, "fourth_percent": 0, "nitrogen": 0}, "nominal_atomic_percent": {"Al": 18.95, "O": 64.91, "P": 8.42, "Si": 7.72}, "method": "One cell of this glass, which learned potentials quenched from the melt and DFT then relaxed. One cell's values scatter about the glass's. Springs kept the hot anions from pairing. So fast a quench leaves more disorder than a real glass has, and the composition may really crystallise or unmix. VASP then calculated the cells in r²SCAN+rVV10 at one k-point, without spin. A cell counts as relaxed if no force is over 0.15 eV/Å. A learned potential proposes how the ions follow a strain or a field, and directions in which it slides are pinned. That can leave one cell's modulus a fifth too high. The moduli are Voigt's averages, an upper bound. Neighbours are counted within 1.32 times the cation's usual distance to its three nearest anions, and their means are over the cations. The mean bond length averages each kind of bond's median. The formation energy is from the elements' crystals and molecules, whose runs had their own cutoff and k-meshes, with no correction. The electrons' responses are plain r²SCAN's. The spectrum is of independent electrons on a finer mesh, with the empty bands raised by HSE06's shift. Tauc's line is fitted where α is 30,000 to 200,000 per cm, and no gap is given where it ends well below the cells' lowest transitions. The index is at 633 nm, from ε∞ in a finite field, with that spectrum's dispersion.", "check_against_measurements": {"summary": "Against measurements on dense films and bulk glasses of oxides and oxynitrides, this method's mean error, and its root-mean-square error in a change, were: density 1% low and 5% (45 cases); Young's modulus 18% low and 21% (29 cases); index 1% high and 3% (34 cases); dielectric constant κ 3% low and 37% (76 cases); Tauc gap 13% low and 23% (31 cases, and 1 with no value). Over amorphous materials of all sorts, they were 1% high and 2% for 50 bond lengths, and 1% high and 13% for 53 coordination numbers. No formation energy or thermal conductivity was compared.", "properties": {"density": {"bar": "met", "least_change_taken_as_resolved": "12%"}, "Young's modulus": {"bar": "missed, with an error in a change of 21% (23% among films), against a bar of 11% and 64% for predicting no change", "least_change_taken_as_resolved": "26%"}, "refractive index": {"bar": "missed, with an error in a change of 4.1% among films, against a bar of 3.5% and 19% for predicting no change", "least_change_taken_as_resolved": "7%"}, "dielectric constant κ": {"bar": "missed, with an error in a change of 37% (45% among films), against a bar of 15% and 90% for predicting no change", "least_change_taken_as_resolved": "45%"}, "Tauc gap": {"bar": "missed, with an error in a change of 23%, against a bar of 9% and 39% for predicting no change", "least_change_taken_as_resolved": "26%"}, "mean bond length": {"bar": "missed, with an error in a change of 2.7% among films, against a bar of 2% and 22% for predicting no change", "least_change_taken_as_resolved": "4%"}, "mean coordination number": {"bar": "missed, with an error in a change of 13% (15% among films), against a bar of 10% and 69% for predicting no change", "least_change_taken_as_resolved": "17%"}}}, "atoms_in_the_cell": {"Al": 19, "O": 65, "P": 9, "Si": 7}, "density_g_per_cm3": 2.594, "youngs_modulus_gpa": 91.517, "mean_coordination": 4.114, "mean_bond_length_angstrom": 1.682, "formation_energy_ev_per_atom": -2.918, "bulk_modulus_gpa": 65.618, "shear_modulus_gpa": 36.1, "failures": [], "structure_from_the_learned_potential": {"cubic_cell_side_angstrom": 10.892, "positions_angstrom": {"Al": [[2.922, 1.476, 1.169], [1.871, 6.111, 8.121], [7.898, 10.565, 2.817], [8.661, 8.364, 9.09], [8.563, 3.693, 5.84], [7.395, 0.552, 9.155], [7.495, 2.592, 3.355], [7.227, 3.981, 9.505], [4.961, 6.004, 3.52], [9.778, 10.183, 10.877], [4.97, 5.167, 7.278], [8.688, 1.762, 0.459], [4.711, 5.354, 9.88], [0.941, 5.659, 2.579], [9.454, 4.146, 1.485], [0.021, 9.831, 5.642], [4.213, 8.701, 4.938], [8.02, 5.514, 3.431], [3.495, 0.747, 6.416]], "O": [[2.068, 9.045, 2.906], [6.289, 9.888, 2.715], [4.059, 9.187, 9.577], [4.541, 9.026, 1.08], [6.492, 7.359, 1.6], [10.27, 8.284, 5.235], [5.865, 3.013, 3.988], [2.685, 0.55, 2.68], [8.361, 10.082, 9.712], [2.306, 8.542, 0.333], [0.243, 5.333, 8.438], [1.103, 2.312, 9.156], [0.062, 9.664, 1.207], [8.181, 2.884, 1.733], [4.866, 1.602, 5.764], [0.801, 9.389, 7.054], [7.914, 0.871, 7.507], [10.371, 0.793, 7.905], [1.758, 7.716, 8.742], [2.355, 4.843, 1.945], [3.512, 0.671, 10.67], [9.532, 2.314, 6.189], [5.544, 8.866, 6.038], [10.579, 4.545, 2.636], [9.343, 5.036, 6.613], [1.383, 2.183, 0.892], [7.644, 2.245, 9.952], [0.64, 7.094, 1.663], [7.199, 8.536, 7.908], [2.836, 7.827, 5.507], [6.521, 5.88, 4.103], [6.015, 6.564, 6.847], [1.871, 1.242, 6.795], [10.057, 3.353, 0.058], [8.183, 7.411, 10.499], [7.78, 7.925, 5.563], [6.924, 3.121, 6.261], [4.233, 6.944, 10.633], [10.185, 1.014, 10.573], [3.606, 5.706, 4.553], [6.504, 5.312, 10.654], [1.92, 5.72, 6.413], [3.759, 4.265, 10.835], [3.356, 10.303, 4.792], [9.146, 6.716, 3.859], [4.667, 4.024, 6.017], [0.93, 10.693, 4.387], [9.44, 10.734, 5.84], [1.489, 10.568, 9.096], [4.796, 5.1, 2.051], [8.277, 5.527, 1.603], [3.631, 5.636, 8.382], [9.326, 7.027, 8.057], [8.714, 4.738, 8.965], [5.84, 0.237, 9.684], [8.53, 0.127, 1.223], [5.737, 4.34, 8.634], [8.398, 3.935, 4.119], [8.694, 9.142, 3.521], [3.863, 2.785, 1.882], [4.754, 7.881, 3.434], [3.981, 0.174, 7.924], [1.266, 6.382, 4.139], [10.422, 8.952, 9.514], [7.856, 1.029, 3.83]], "P": [[2.208, 10.409, 3.639], [9.269, 0.97, 6.834], [8.976, 8.051, 4.517], [3.766, 8.359, 10.81], [9.662, 5.547, 8.039], [5.594, 2.923, 5.492], [2.377, 6.396, 5.146], [3.661, 4.238, 1.475], [6.627, 7.955, 6.646]], "Si": [[7.377, 6.463, 0.565], [1.101, 0.994, 8.191], [4.306, 10.858, 9.469], [5.632, 8.578, 2.195], [1.148, 8.568, 1.522], [0.356, 2.273, 10.602], [0.909, 9.075, 8.616]]}}, "structure_relaxed_by_dft": {"cubic_cell_side_angstrom": 10.909, "positions_angstrom": {"Al": [[2.925, 1.479, 1.17], [1.871, 6.116, 8.13], [7.911, 10.585, 2.828], [8.666, 8.376, 9.113], [8.571, 3.699, 5.855], [7.413, 0.556, 9.171], [7.507, 2.594, 3.367], [7.24, 3.987, 9.53], [4.969, 6.025, 3.535], [9.792, 10.199, 10.894], [4.986, 5.182, 7.294], [8.708, 1.764, 0.47], [4.718, 5.372, 9.888], [0.94, 5.666, 2.589], [9.47, 4.148, 1.498], [0.028, 9.845, 5.633], [4.221, 8.722, 4.951], [8.028, 5.523, 3.445], [3.496, 0.753, 6.422]], "O": [[2.079, 9.048, 2.888], [6.305, 9.908, 2.696], [4.066, 9.207, 9.595], [4.538, 9.027, 1.086], [6.495, 7.363, 1.61], [10.28, 8.302, 5.236], [5.874, 3.014, 4.0], [2.674, 0.536, 2.662], [8.365, 10.095, 9.737], [2.314, 8.526, 0.32], [0.238, 5.338, 8.448], [1.101, 2.316, 9.164], [0.07, 9.668, 1.189], [8.193, 2.887, 1.745], [4.86, 1.618, 5.778], [0.803, 9.421, 7.054], [7.937, 0.859, 7.523], [10.384, 0.807, 7.918], [1.748, 7.725, 8.737], [2.35, 4.85, 1.947], [3.525, 0.672, 10.688], [9.529, 2.314, 6.203], [5.565, 8.855, 6.04], [10.592, 4.547, 2.653], [9.344, 5.037, 6.642], [1.387, 2.18, 0.884], [7.662, 2.25, 9.97], [0.641, 7.092, 1.659], [7.224, 8.544, 7.916], [2.839, 7.849, 5.515], [6.53, 5.898, 4.112], [6.046, 6.566, 6.868], [1.874, 1.252, 6.796], [10.072, 3.354, 0.07], [8.199, 7.428, 10.534], [7.806, 7.916, 5.585], [6.935, 3.11, 6.265], [4.257, 6.965, 10.63], [10.2, 1.012, 10.586], [3.619, 5.734, 4.576], [6.52, 5.319, 10.679], [1.913, 5.742, 6.417], [3.762, 4.302, 10.862], [3.366, 10.317, 4.769], [9.149, 6.737, 3.853], [4.689, 4.038, 6.03], [0.937, 10.683, 4.371], [9.472, 10.755, 5.85], [1.487, 10.584, 9.105], [4.785, 5.115, 2.073], [8.286, 5.527, 1.616], [3.636, 5.646, 8.387], [9.33, 7.024, 8.093], [8.732, 4.734, 8.991], [5.847, 0.246, 9.666], [8.561, 0.129, 1.239], [5.754, 4.36, 8.653], [8.399, 3.944, 4.134], [8.682, 9.158, 3.546], [3.856, 2.8, 1.877], [4.763, 7.898, 3.444], [3.968, 0.162, 7.926], [1.283, 6.402, 4.138], [10.429, 8.976, 9.514], [7.864, 1.031, 3.843]], "P": [[2.216, 10.41, 3.623], [9.288, 0.969, 6.846], [8.985, 8.061, 4.527], [3.778, 8.371, 10.822], [9.672, 5.55, 8.063], [5.6, 2.929, 5.502], [2.381, 6.417, 5.156], [3.658, 4.257, 1.482], [6.65, 7.957, 6.658]], "Si": [[7.39, 6.47, 0.578], [1.103, 0.996, 8.194], [4.308, 10.878, 9.475], [5.638, 8.591, 2.199], [1.154, 8.566, 1.508], [0.355, 2.271, 10.612], [0.904, 9.091, 8.617]]}}, "run_times": ["melt and quench on the learned potential PET-MAD-S 1.6 (with VASP's single points, to correct its pressure), 6 runs (97 to 103 atoms): 3,899 to 9,218 s each on 4 vCPUs (AMD EPYC, Intel Xeon).", "r²SCAN+rVV10 relaxation in VASP, 6 runs (97 to 103 atoms): 270 to 427 s each on 16 vCPUs (AMD EPYC, Intel Xeon).", "r²SCAN response to a field in VASP, 4 runs (102 to 103 atoms): 1,084 to 2,346 s each on 16 vCPUs (AMD EPYC, Intel Xeon).", "r²SCAN response to a field in VASP (again, by damped steps, as the Born charges had missed their sum rule), 3 runs (102 to 103 atoms): 1,582 to 2,778 s each on 16 vCPUs (AMD EPYC).", "r²SCAN+rVV10 force constants in VASP, 4 runs (102 to 103 atoms): 581 to 768 s each on 16 vCPUs (AMD EPYC).", "r²SCAN+rVV10 elastic constants in VASP, 6 runs (97 to 103 atoms): 599 to 1,877 s each on 16 vCPUs (AMD EPYC, Intel Xeon).", "HSE06 levels in VASP, 4 runs (102 to 103 atoms): 97 to 225 s each on 16 vCPUs (AMD EPYC, Intel Xeon).", "r²SCAN optical spectrum in VASP, 4 runs (102 to 103 atoms): 417 to 1,060 s each on 16 vCPUs (AMD EPYC)."]}